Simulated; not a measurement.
{"formula": "WOCl4", "space_group": "I4", "property": "piezoelectric response", "method": {"name": "r²SCAN+rVV10, from the Berry phases and stresses of strained cells, the Born charges and the vibrations at Γ, at 0 K, with the response to a field in r²SCAN", "program": "dft", "known_error": "In our tests of r²SCAN on three crystals like wurtzite, d₃₃ was 2 to 20% from the measured one, and a soft crystal's coefficients, or those whose electrons' and atoms' parts largely cancel, can be much further off."}, "notes": ["The coefficients are the independent ones of one domain, in Voigt's notation, with x along a and y in the plane of a and b. e is for a held strain, and d for a free crystal. Both change sign in the inverted crystal.", "The values leave out spin–orbit coupling.", "The remaining notes are on the crystal's structure and ground state.", "The gap of a halide in r²SCAN+rVV10 is typically 25 to 35% too narrow, by our tests."], "caution": "The crystal's structure or ground state is in some doubt; see the notes after the results.", "structure": {"cell": {"a": 8.429, "c": 3.901}, "sites": [["W", "2a", 0, 0, 0], ["O", "2a", 0, 0, 0.4438], ["Cl", "8c", 0.0705, 0.7396, 0.9256]], "relaxed_in": "r²SCAN+rVV10", "starting_structure": "a measured one from the Crystallography Open Database"}, "values": {"largest_longitudinal_e_C_per_m2": 1.53, "largest_longitudinal_d_pC_per_N": 21.5, "largest_shear_d_pC_per_N": 20.6, "size_of_hydrostatic_d_pC_per_N": 9.6, "largest_longitudinal_g_mV_m_per_N": 264, "largest_thickness_coupling_k2_percent": 38.9, "largest_shear_thickness_coupling_k2_percent": 4.9, "largest_clamped_film_e31f_C_per_m2": 0.26, "largest_harvesting_figure_GPa": 1.2, "e_C_per_m2": {"e14": -0.01, "e15": 0.03, "e31": 0.01, "e33": 1.53}, "d_pC_per_N": {"d14": -0.5, "d15": 3.1, "d31": -6.0, "d33": 21.5}, "elastic_constants_GPa": {"C11": 18.0, "C12": 9.9, "C13": 8.3, "C33": 75.9, "C44": 11.0, "C66": 14.4, "C16": 1.6}}, "ground_state": {"method": "r²SCAN+rVV10", "program": "dft", "energy_above_hull_meV_per_atom": 0, "magnetic_order": "none"}, "notes_on_the_results": {"notes": ["The longitudinal e is largest in size along c, at +1.53 C/m². Of that, −0.02 comes from the electrons with the atoms held, and +1.55 from the atoms' shifts, to which the vibration at 820 cm⁻¹ (94% O, by kinetic energy) gives +1.17.", "A plate's most nearly longitudinal thickness vibration has a coupling k² of up to 38.9%, with the plate's normal along c. Along it, the static permittivity with the cell held is 5.5, and the stiffness against stretching is 76 GPa. A shear thickness vibration's k² is up to 4.9%, with the normal along (x, y, z) = (0.67, 0.57, 0.48). Its motion is along (x, y, z) = (−0.59, −0.51, 0.62), with an e of 0.22 C/m² in size and a stiffness at zero field of 17.2 GPa. The static permittivity along that normal is 6.1.", "In a film that its substrate holds in the plane, the transverse coefficient e₃₁,f, which is the charge on its faces for a stretch in the plane, is up to 0.26 C/m² in size, with the film's normal along (x, y, z) = (0.66, 0.66, 0.35). With that normal, e₃₁,f is +0.26 C/m² for a stretch along (x, y, z) = (−0.25, −0.25, 0.94), against −0.03 for one across that. Of the +0.26, −0.20 comes from the electrons with the atoms held, and +0.46 from the atoms' shifts, to which the vibration at 820 cm⁻¹ (94% O, by kinetic energy) gives +0.24. The harvesting figure e₃₁,f²/ε is up to 1.2 GPa, with the normal along (x, y, z) = (0.66, 0.66, 0.35), where the film's relative permittivity is 6.4.", "In size, the largest longitudinal d is 21.5 pC/N, along c. The largest voltage coefficient g of a plate with electrodes on its faces, which is d over the free crystal's permittivity, both along its normal, is 264 mV m/N, along c. The largest shear coefficient of any cut is 20.6 pC/N in size, with the field along any direction 37° from c, and the shear in a plane that contains the field. The hydrostatic coefficient, which is the polarisation that an equal pressure on all sides gives, is 9.6 pC/N in size. For a field along the polar axis, in whichever sense gives the larger result, the least of the three principal strain coefficients is −6.0 pC/N.", "The remaining notes are on the crystal's structure and ground state.", "Learned potentials relaxed some other structures of this formula and put them higher, and DFT didn't calculate them, so one may still be lower."]}, "run_times": {"this_property": ["r²SCAN+rVV10 finite-difference Γ-point phonons with their ground state (6 atoms, 160 k-points): 23 s on 16 vCPUs (AMD EPYC).", "r²SCAN DFPT permittivity and Born charges with their ground state (6 atoms, 160 k-points, further k-points of its own for the field's response): 6 s on 16 vCPUs (AMD EPYC).", "r²SCAN+rVV10 single point with Berry-phase polarisation, 3 runs (6 atoms, 7×7×7 k-mesh): 16 to 17 s each on 4 vCPUs (AMD EPYC), summing to 50 s.", "r²SCAN+rVV10 single point with Berry-phase polarisation, 2 runs (6 atoms, 7×7×7 k-mesh): 10 s each on 16 vCPUs (AMD EPYC).", "Together these used 16 vCPU-minutes."]}}